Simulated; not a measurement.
{"film": "amorphous SiBCN with 8% H", "gas": "NO", "method": "Plane-wave PAW DFT in VASP 6.6.1, at Γ, in fixed periodic cells with one neutral molecule or atom of the gas. The learned potential PET-MAD-S 1.6, with D3, proposed the sites and paths, and chose the optimiser's steps. It knows no spin, so it was shown N₂ in place of NO. The search can therefore miss places where NO takes an electron from the film or reacts with it. Any structure here was then relaxed on r²SCAN+rVV10's own forces, with a cutoff of 400 eV and VASP's standard PAW datasets for most non-metals. Those settings also gave the vibrations, and leave multiple bonds such as N₂'s about 1% too long. Energies are single points at those structures, with more accurate datasets and a cutoff of 600 eV, in r²SCAN+rVV10, rev-vdW-DF2, PBE0-D3(BJ) and r²SCAN. The last lacks long-range dispersion, and any of them may prefer another site or path than the first's. NO is held in its doublet, and DFT tried it both ways round at each proposed place. Energies have no zero-point or thermal term, unless they say so.", "cells": "The film is modelled by 5 periodic cells, with no surface, which were chosen from 12 for a low energy and a wide gap. Each was built from chosen groups, with no dangling bond, by Wooten, Winer and Weaire's bond switching on our own rough springs, at a chosen 2.3 g/cm³, so its chemistry is assumed, and a deposited film has more defects. The learned potential PET-MAD-S 1.6 then relaxed each, with or without a brief anneal, and kept whichever of 20 or more local disturbances lowered it, and r²SCAN+rVV10 relaxed it to zero stress. Relaxing them broke a few bonds in four of the five, so their gaps may be those of defects. This case tried 5 of them, with their atoms relaxed again in VASP.", "check_against_measurements": "This case has no verdict of its own. r²SCAN+rVV10's medians, with zero-point energy, were compared with measurements by marks that were set beforehand. Plain, melt-quenched amorphous SiO₂ passes, against silica glass. For He, Ne, H₂, O₂, Ar and N₂ the barriers to diffusion are off by 0.11 eV (14%) on average, and the permeabilities, at 200 to 1,000 °C, by a factor of 5. With Kr too, the permeabilities' activation energies are off by 0.16 eV (19%). Ar's barriers are too high, and O₂'s and N₂'s too low. SiO₂ of ordinary density that was built by bond switching is too open: its permeabilities are about 30 times too high, and their activation energies just miss their mark of 25%. A looser set of four barriers to diffusion, whose real films may differ from these cells, is off by 44%, and misses its mark of 35%. He's in amorphous ZrSiO₄ is within 1%, and water's is too low by under 10% in SiO₂ and by about a quarter in porous SiCOH, but H₂'s in hydrogenated carbon is six times too high. Against membranes that probably have pores or defects, with no mark, the activation energies of He and H₂ in SiC:H are six to eight times too high, and in the most methylated SiCOH, He's is about 20% too high and CO₂'s a third of the measured one. So a deposited film may pass a gas far more easily than these cells do.", "known_errors": "These are of the barrier to permeation in r²SCAN+rVV10, with percentages of the values' mean size. A case's cells scatter by 0.42 eV (37%) on average, as a standard deviation, so a median of five is itself rough. In cells of 22 films, nearly all of light elements, eight k-points or single points in a second code (our DFT code) each moved it by under 0.01 eV (under 1%) on average. Relaxing at the final settings moved it by 0.02 eV (1%), mostly through one cell that fell by a fifth. In the learned potential, eight copies of the cell with one molecule lowered it by 0.04 eV (3%) on average, and by up to 0.12 eV, in the 20 that converged. A harder search from another seed gave the same value, to 0.03 eV, in 24 of 28 cells, a lower one in two, a higher one in one, and no path in one. ", "film_alone": {"atoms_in_a_cell": {"Si": 28, "B": 24, "N": 54, "C": 8, "H": 10}, "density_g_per_cm3": 2.39, "median_gap_at_Γ_eV": {"r²SCAN+rVV10": 2.67, "rev-vdW-DF2": 2.27, "PBE0-D3(BJ)": 4.09, "r²SCAN": 2.69}}, "definitions": "A cell's path is the lowest that was found on which the gas can go on without end, in any one direction, through the periodic film. A window is a narrow place between two voids, and a top is a maximum of the energy along a path. The barrier to permeation is the highest top's energy minus the free gas's, and is negative where the whole path lies below that. The barrier to diffusion is that top's energy minus the cell's lowest site's, for a gas that has come to equilibrium among the sites. The gas has to stay whole, with no new covalent bond, though it may bind to a metal's ion, and H₂O, NH₃, HF and H₂ to any cation. Nothing here includes pinholes, cracks, grain boundaries, pores wider than a cell or transport after a reaction, any of which can carry far more in a real film. The potential searched the windows, dropping any hop in which the gas reacts, and it alone shows that a path joins up. DFT converged those of its tops that could be the highest, and their rivals, and then relaxed to both sides of the highest. A ring is a loop of the film's bonds at that top. The gas is followed in straight lines from the top to the minima on both sides, and may cross the smallest ring well before or after the top, which counts only if that ring is still whole. A larger ring is also named if one was found around the gas at the top. A top's lowest vibration is taken for the one along the path, and is left out. The gas's vibrations are harmonic, with the film held. One whose force constant is negative or under 0.05 eV/Å² is listed as soft, and is raised to that wherever it's used. The film's strain energy is that of its atoms as they stand, with the gas taken away, minus the relaxed film's. Two of the film's atoms count as bonded up to 0.33 Å beyond their covalent radii's sum, but not a metal to a metal, Si or Ge, nor two cations that only share an edge. A bond is listed as broken or made only if their distance also changes by more than 0.5 Å.", "cells_with_a_value": 4, "doubts": ["Some of these results are doubtful; see the notes after them."], "median_barrier_to_permeation_eV": {"r²SCAN+rVV10": 0.7, "rev-vdW-DF2": 0.79, "PBE0-D3(BJ)": 0.85, "r²SCAN": 0.98}, "methods_with_dispersion_agree_on_that": {"on_the_sign": true, "spread_eV": 0.15, "as_a_percent_of_r²SCAN+rVV10's": 21}, "median_barrier_to_diffusion_eV": {"r²SCAN+rVV10": 1.17, "rev-vdW-DF2": 1.26, "PBE0-D3(BJ)": 1.12, "r²SCAN": 1.18}, "r²SCAN+rVV10's_medians_with_the_gas's_zero-point_energy_eV": {"permeation": 0.75, "diffusion": 1.21}, "rough_permeability": {"about": "By transition-state theory at each cell's highest top alone: (kT/h) × (q_top/q_gas) × exp(−E/kT) × L²/(3V) ÷ RT. E is the barrier to permeation with no zero-point energy, L the path's repeat and V the cell's volume. q_top is the partition function of the gas's vibrations there, less the lowest, and q_gas the free ideal gas's in a unit volume, both from the bottoms of their wells. Every method takes r²SCAN+rVV10's vibrations. For a dilute gas, the flux through a film is this times the difference in pressure, divided by the thickness. It leaves out other paths and tops, tunnelling, the film's own motion and any change in the film on heating. It's therefore uncertain by a power of ten at best, and by many where the barrier is high, the film is cold or the cells differ. At 25 °C the median cell's lowest site would be half full at about 1e4 Pa, above which the gas isn't dilute and this may not hold.", "median_log10_of_mol_per_m_s_Pa": {"25 °C": {"r²SCAN+rVV10": -28.5, "rev-vdW-DF2": -30.0, "PBE0-D3(BJ)": -31.0, "r²SCAN": -33.2}, "200 °C": {"r²SCAN+rVV10": -23.8, "rev-vdW-DF2": -24.7, "PBE0-D3(BJ)": -25.4, "r²SCAN": -26.8}, "400 °C": {"r²SCAN+rVV10": -21.3, "rev-vdW-DF2": -22.0, "PBE0-D3(BJ)": -22.4, "r²SCAN": -23.4}}, "r²SCAN+rVV10's_in_each_cell": {"25 °C": [-28.0, -17.9, -39.9, -29.0], "200 °C": [-23.4, -17.0, -31.1, -24.1], "400 °C": [-21.1, -16.5, -26.5, -21.6]}}, "by_cell": {"cell 1": {"search": "The potential tried 71 windows and relaxed 13 hops among 37 sites, in 15,003 force calls. The path repeats after 11.1 Å. DFT was run at 1 of its 4 tops, and at 0 of rival paths.", "highest_top": {"energy_above_the_free_gas_eV": {"r²SCAN+rVV10": 0.68, "rev-vdW-DF2": 0.8, "PBE0-D3(BJ)": 0.78, "r²SCAN": 0.96}, "r²SCAN+rVV10": {"it_is": "a converged saddle", "zero-point_energy_above_the_free_gas's_eV": 0.05, "gas's_wavenumbers_per_cm": [160, 200, 230, 350, 1880], "gas's_bonds_Å": [1.172], "nearest_contacts_Å": "O···H 2.00, N···N 2.36, O···N 2.43, O···Si 2.65, O···N 2.71, N···Si 2.73", "gas's_Bader_charge": -0.13, "gas's_share_of_its_free_spin": 0.94, "from_its_centre_to_the_untouched_film's_nearest_atom_Å": 1.95, "film's_largest_move_Å": "N 0.16", "film's_strain_energy_eV": 0.19, "film's_bonds_changed": "none", "gas's_atoms_from_its_centre_Å": "N -0.02 0.60 -0.18; O 0.01 -0.52 0.16", "film's_atoms_within_4_Å_of_that_centre": "H 1.67 -0.71 -0.94; N 1.46 1.26 1.54; N -1.54 -1.75 -1.25; N 2.61 -0.40 -0.73; N -2.59 -0.31 0.88; Si 2.64 1.02 0.31; Si -2.26 -1.88 0.28; B -1.95 -0.70 -2.13; H -1.45 2.16 1.74; N -0.84 2.88 1.36; B -3.26 0.48 -0.11; N -1.27 -2.93 1.16; Si 0.71 2.75 1.97; C -3.11 0.20 -1.66; B -2.78 -0.22 2.32; Si 1.47 0.77 3.25; H 2.07 -2.45 -1.90; H -0.64 3.55 -1.12; C 2.67 2.64 -0.60; N -1.53 -0.72 -3.50; N -2.04 -1.12 3.13; N 0.64 -0.60 3.83"}}, "barrier_to_diffusion_eV": {"r²SCAN+rVV10": 1.19, "rev-vdW-DF2": 1.3, "PBE0-D3(BJ)": 1.16, "r²SCAN": 1.17}, "the_step_across_that_top_in_r²SCAN+rVV10": {"gas's_move_Å": 6.1, "film's_largest_move_Å": 0.1, "smallest_ring_found_that_the_gas_passes_through": "Si₈B₃N₁₁", "top_above_the_minima_on_its_two_sides,_at_the_relaxations'_settings_eV": [1.19, 1.08]}}, "cell 2": {"search": "The potential tried 71 windows and relaxed 19 hops among 19 sites, in 18,590 force calls. The path repeats after 11.1 Å. DFT was run at 1 of its 4 tops, and at 2 of rival paths. It found a dip beside the highest, and so searched on beyond that.", "highest_top": {"energy_above_the_free_gas_eV": {"r²SCAN+rVV10": 0.1, "rev-vdW-DF2": 0.16, "PBE0-D3(BJ)": 0.28, "r²SCAN": 0.38}, "r²SCAN+rVV10": {"it_is": "the highest of a few structures that were relaxed across the path, as no saddle converged near the proposed one", "zero-point_energy_above_the_free_gas's_eV": 0.04, "gas's_wavenumbers_per_cm": [110, 190, 240, 270, 1870], "gas's_bonds_Å": [1.169], "nearest_contacts_Å": "O···H 2.03, N···Si 2.36, O···H 2.51, N···N 2.70, O···N 2.75, N···H 2.75", "gas's_Bader_charge": -0.13, "gas's_share_of_its_free_spin": 0.9, "from_its_centre_to_the_untouched_film's_nearest_atom_Å": 1.73, "film's_largest_move_Å": "H 0.47", "film's_strain_energy_eV": 0.16, "film's_bonds_changed": "none", "gas's_atoms_from_its_centre_Å": "N 0.49 0.31 -0.24; O -0.43 -0.27 0.21", "film's_atoms_within_4_Å_of_that_centre": "H 0.28 0.46 1.96; Si 0.28 0.23 -2.58; N 0.34 -1.51 -2.22; N -1.48 0.76 -2.17; H -0.42 -2.71 0.77; N -0.27 0.77 2.75; H 2.54 -1.41 0.42; Si 1.08 -2.66 -1.07; N 2.52 -1.85 -0.50; N 0.24 -3.31 0.27; N 1.30 3.11 -0.31; C 2.15 0.77 -2.68; N -1.74 -1.95 2.43; B 3.19 0.66 -1.50; Si -1.37 -0.49 3.33; B 0.43 3.61 0.69; B 0.04 2.17 3.02; N 0.72 3.05 2.02; B 2.68 2.73 0.09; Si -1.91 2.49 -2.26; N 3.49 1.72 -0.57"}}, "barrier_to_diffusion_eV": {"r²SCAN+rVV10": 0.6, "rev-vdW-DF2": 0.62, "PBE0-D3(BJ)": 0.69, "r²SCAN": 0.6}}, "cell 3": {"search": "The potential tried 71 windows and relaxed 13 hops among 27 sites, in 15,837 force calls. The path repeats after 11.2 Å. DFT was run at 1 of its 2 tops, and at 0 of rival paths. It found a dip beside the highest, and so searched on beyond that.", "highest_top": {"energy_above_the_free_gas_eV": {"r²SCAN+rVV10": 1.37, "rev-vdW-DF2": 1.47, "PBE0-D3(BJ)": 1.52, "r²SCAN": 1.67}, "r²SCAN+rVV10": {"it_is": "a converged saddle", "zero-point_energy_above_the_free_gas's_eV": 0.06, "gas's_wavenumbers_per_cm": [170, 300, 330, 340, 1790], "gas's_bonds_Å": [1.183], "nearest_contacts_Å": "O···H 1.81, N···H 2.27, N···B 2.40, N···N 2.42, N···N 2.49, O···H 2.57", "gas's_Bader_charge": -0.17, "gas's_share_of_its_free_spin": 0.94, "from_its_centre_to_the_untouched_film's_nearest_atom_Å": 1.23, "film's_largest_move_Å": "H 0.72", "film's_strain_energy_eV": 0.56, "film's_bonds_changed": "none", "gas's_atoms_from_its_centre_Å": "N -0.09 0.09 -0.62; O 0.07 -0.08 0.54", "film's_atoms_within_4_Å_of_that_centre": "H -1.54 0.72 0.67; B 1.98 -1.12 -0.49; N -1.95 1.53 0.20; C 0.96 -2.36 -0.63; H 0.32 2.06 -1.66; N -1.37 -1.69 -1.64; N 2.31 -0.10 -1.55; N -1.26 -2.42 0.99; B -0.07 -2.32 -1.87; N 2.73 -0.99 0.71; H -0.17 1.36 2.66; B 0.11 -2.91 0.78; N 0.03 2.22 2.15; N 1.19 2.52 -1.38; B -3.03 0.94 -0.68; Si -1.35 2.80 1.15; B -2.13 -0.93 -2.62; Si -1.93 -2.88 -0.54; B 3.44 0.29 0.77; N -2.75 0.29 -2.25; Si 2.64 1.69 -1.72; N -3.67 -0.21 0.16; Si 1.77 2.56 2.14; C 3.08 1.30 1.87; B -3.54 -0.05 1.63"}}, "barrier_to_diffusion_eV": {"r²SCAN+rVV10": 1.8, "rev-vdW-DF2": 1.9, "PBE0-D3(BJ)": 1.84, "r²SCAN": 1.83}, "the_step_across_that_top_in_r²SCAN+rVV10": {"gas's_move_Å": 3.1, "film's_largest_move_Å": 0.6, "smallest_ring_found_that_the_gas_passes_through": "Si₂B₅C₂N₅", "top_above_the_minima_on_its_two_sides,_at_the_relaxations'_settings_eV": [0.21, 1.74]}}, "cell 5": {"search": "The potential tried 71 windows and relaxed 19 hops among 30 sites, in 17,794 force calls. The path repeats after 11.5 Å. DFT was run at 1 of its 3 tops, and at 0 of rival paths.", "highest_top": {"energy_above_the_free_gas_eV": {"r²SCAN+rVV10": 0.73, "rev-vdW-DF2": 0.79, "PBE0-D3(BJ)": 0.93, "r²SCAN": 1.01}, "r²SCAN+rVV10": {"it_is": "a converged saddle", "zero-point_energy_above_the_free_gas's_eV": 0.05, "gas's_wavenumbers_per_cm": [190, 210, 240, 410, 1770], "gas's_bonds_Å": [1.189], "nearest_contacts_Å": "N···H 2.08, O···H 2.11, N···N 2.13, N···H 2.58, O···N 2.65, O···B 2.65", "gas's_Bader_charge": -0.25, "gas's_share_of_its_free_spin": 0.97, "from_its_centre_to_the_untouched_film's_nearest_atom_Å": 1.27, "film's_largest_move_Å": "H 0.88", "film's_strain_energy_eV": 0.45, "film's_bonds_changed": "none", "gas's_atoms_from_its_centre_Å": "N 0.07 -0.42 -0.47; O -0.06 0.37 0.41", "film's_atoms_within_4_Å_of_that_centre": "H 0.19 -1.46 1.43; N 0.42 -2.15 0.73; H -0.88 -1.09 -2.19; H 2.07 0.94 -1.38; B -2.50 0.85 -0.52; N 2.35 1.28 -0.45; N -1.89 1.55 -1.60; N -2.46 1.43 0.80; N -0.17 3.05 0.18; Si 1.42 2.77 -0.52; B 1.83 -2.54 0.79; Si 3.26 0.03 0.29; Si -0.88 2.94 -1.37; N 0.69 2.60 -2.10; N 2.92 -1.60 0.88; N -1.72 -1.53 -2.57; Si -0.90 -3.30 0.55; N -3.37 -0.30 -0.74; N -2.41 -2.65 0.15; B -3.00 0.59 2.03; Si -2.91 -1.87 -1.34; N -2.87 -0.88 2.29"}}, "barrier_to_diffusion_eV": {"r²SCAN+rVV10": 1.16, "rev-vdW-DF2": 1.23, "PBE0-D3(BJ)": 1.07, "r²SCAN": 1.2}, "the_step_across_that_top_in_r²SCAN+rVV10": {"gas's_move_Å": 6.2, "film's_largest_move_Å": 0.1, "smallest_ring_found_that_the_gas_passes_through": "Si₅B₂N₇"}}}, "notes_on_the_results": {"doubts": ["The gas broke up or bonded to the film in r²SCAN+rVV10's runs at 3 of 21 sites and tops. Those runs are left out. Many starts force it into tight places, so that share isn't a likelihood. Such a reaction could hold it more tightly, or carry it through in another form. A path also has to go round any hop in which it reacts, which can make the barrier far higher.", "There is no value in cell 4. r²SCAN+rVV10 was run at 1 of the proposed tops, which left no path whose highest top it had converged. The gas reacted at 1.", "A cell with no path may be one of the higher ones, which would leave the medians too low.", "At cell 1's lowest site, the film has settled 0.04 eV below its first form, even with the gas taken out, so that energy counts from the settled film.", "The relaxations from the two sides of cell 2's highest top ended in about the same place, so DFT hasn't shown what it joins.", "In r²SCAN+rVV10 the gas stops in a dip beside cell 2's highest top, and the top beyond that dip wasn't found, so the value is only a lower bound for that path.", "At cell 5's lowest site, the relaxation stopped at its limit, with forces of up to 0.04 eV/Å.", "At cell 5's lowest site, r²SCAN+rVV10's gap is only 0.02 eV, so another electronic state may be lower."]}, "run_times": ["r²SCAN+rVV10 relaxation and vibrations of the free gas, in VASP (2 atoms): 623 s on 16 vCPUs (Intel Xeon).", "single points in r²SCAN+rVV10, then rev-vdW-DF2, then r²SCAN, then PBE0-D3(BJ), in VASP, 16 runs (2 to 126 atoms): 379 to 12,274 s each on 16 vCPUs (AMD EPYC, Intel Xeon).", "r²SCAN+rVV10 relaxation of the film alone, in VASP, 8 runs (124 atoms): 172 to 258 s each on 16 vCPUs (AMD EPYC, Intel Xeon).", "the search for sites and paths with the learned potential PET-MAD-S 1.6, 5 runs (126 atoms): 2,247 to 3,935 s each on 16 vCPUs (AMD EPYC).", "r²SCAN+rVV10 relaxation of the gas at a site, in VASP, 28 runs (126 atoms): 339 to 18,887 s each on 16 vCPUs (AMD EPYC, Intel Xeon).", "r²SCAN+rVV10 search for the saddle at a top, in VASP, 17 runs (126 atoms): 834 to 4,376 s each on 16 vCPUs (AMD EPYC, Intel Xeon).", "r²SCAN+rVV10 relaxations from both sides of the highest top, in VASP, 4 runs (126 atoms): 1,151 to 3,525 s each on 16 vCPUs (AMD EPYC, Intel Xeon).", "single points in r²SCAN+rVV10, in VASP, 9 runs (124 atoms): 180 to 359 s each on 16 vCPUs (AMD EPYC, Intel Xeon).", "r²SCAN+rVV10 vibrations of the gas in the held film, in VASP, 8 runs (126 atoms): 1,083 to 1,843 s each on 16 vCPUs (AMD EPYC).", "relaxations from both sides of a top, in VASP, with no result as it passed its time limit: 28,804 s on 16 vCPUs (AMD EPYC).", "r²SCAN+rVV10 relaxations from both sides of the highest top, in VASP (126 atoms): 28,104 s on 32 vCPUs (AMD EPYC).", "the gas's vibrations in the held film, in VASP, with no result as it passed its time limit: 14,404 s on 16 vCPUs (AMD EPYC).", "r²SCAN+rVV10 vibrations of the gas in the held film, in VASP (126 atoms): 11,707 s on 32 vCPUs (AMD EPYC)."]}